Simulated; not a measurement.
{"formula": "Zn2(AsO4)(OH)", "space_group": "Pnnm", "property": "Bader charges", "method": {"name": "r²SCAN, with Bader's analysis of the density", "program": "our DFT code", "known_error": "In our tests on over 100 crystals, our DFT code's and VASP's mean charges of an element differed by 0.01 e in the median, and by about 0.3 e at most, in perchlorates, where our DFT code's match a calculation with all the electrons."}, "notes": ["A Bader charge is not an oxidation state: in a salt it's usually smaller, and in an alloy it also counts how the atoms share the space.", "Our own script averages the atoms' charges, and gives any maximum of the density on a bond between two like atoms of a non-metal or metalloid to those atoms.", "The remaining notes are on the crystal's structure and ground state.", "The gap in r²SCAN is typically 20 to 30% too narrow, by our tests."], "structure": {"cell": {"a": 8.304, "b": 8.513, "c": 6.056}, "sites": [["Zn", "4e", 0, 0, 0.248], ["Zn", "4g", 0.1356, 0.3654, 0], ["H", "4g", 0.2147, 0.0853, 0], ["As", "4g", 0.2494, 0.7453, 0], ["O", "4g", 0.1047, 0.6059, 0], ["O", "4g", 0.1072, 0.1288, 0], ["O", "4g", 0.4268, 0.6462, 0], ["O", "8h", 0.229, 0.8636, 0.2236]], "relaxed_in": "r²SCAN", "starting_structure": "a measured one from the Crystallography Open Database"}, "values": {"mean_charges_e": {"Zn": 1.42, "H": 0.59, "As": 2.83, "O": -1.25}, "mean_basin_volumes_Å3": {"Zn": 9.5, "H": 2.9, "As": 7.7, "O": 14.6}}, "ground_state": {"method": "r²SCAN", "program": "our DFT code", "energy_above_hull_meV_per_atom": 0, "magnetic_order": "none"}, "notes_on_the_results": {"notes": ["The basins leave out 4% of the cell, where the density is under 0.001 electrons per bohr³."]}, "run_times": {"this_property": ["Our DFT code, r²SCAN single point with Bader charges (36 atoms, 96 k-points): 21 s on 16 vCPUs (AMD EPYC)."]}}